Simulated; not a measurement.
{"formula": "Ni13In9", "space_group": "C2/m", "property": "orbital make-up of the electronic states", "method": {"name": "r²SCAN, with Löwdin's projections of the states", "program": "our DFT code", "known_error": "In our tests on 61 crystals, our DFT code and VASP agreed within 0.05 eV on a centre and 1 point on a share nine times in ten, but another choice of orbitals often changes a share by 10 to 60% of itself, and typically moves a centre by 0.1 eV, or by 0.3 for an early metal's d and 0.7 for a metal's p."}, "notes": ["Our DFT code projects the states on free atoms' orbitals, made orthogonal by Löwdin's method, and our own script averages over energy, so counts and shares are approximate.", "A shell's centre is the mean energy of the middle 80% of its filled states, over all its element's atoms, and its marks are the means around their 10% and 90% points. Its count includes its share of the bonds, so a formally empty shell has one too.", "Energies are from the Fermi level, and states are counted down to −12 eV, or −17 for In 5s and In 5p. A shell may have gaps between its marks, so its centre is a mean and needn't be a level. Weight in a distant band can pull a mark far out, and the centre too.", "Densities of states are of both spins, and are converged to about 5%, except beside narrow peaks and in dips. Those at the Fermi level are averaged over about 0.1 eV, so beside a steep edge they take in its tail.", "The rest of the states lies in shells that aren't named, such as most elements' outer s, or in no orbital, as between the atoms. Most metals' empty p shells aren't projected on, so their neighbours' counts and shares take in part of that weight.", "These states are calculated without spin–orbit coupling, which would split In 5p."], "structure": {"cell": {"a": 10.401, "b": 8.354, "c": 8.999, "beta": 125.36}, "sites": [["Ni", "2a", 0, 0, 0], ["Ni", "4f", 0.25, 0.25, 0.5], ["Ni", "4h", 0, 0.264, 0.5], ["Ni", "4i", 0.2601, 0, 0.0199], ["Ni", "4i", 0.4528, 0, 0.6764], ["Ni", "8j", 0.1946, 0.2579, 0.1595], ["In", "2b", 0, 0.5, 0], ["In", "4i", 0.1753, 0, 0.6177], ["In", "4i", 0.2903, 0, 0.3342], ["In", "8j", 0.0414, 0.2115, 0.8097]], "relaxed_in": "r²SCAN", "starting_structure": "a calculated one from the Materials Project"}, "values": {"filled_shells": {"Ni 3d": {"electrons_per_atom": 8.9, "centre_eV": -1.61, "lower_mark_eV": -3.0, "upper_mark_eV": -0.6}, "In 5s": {"electrons_per_atom": 1.2, "centre_eV": -6.2, "lower_mark_eV": -9.1, "upper_mark_eV": -2.7}, "In 5p": {"electrons_per_atom": 2.3, "centre_eV": -3.71, "lower_mark_eV": -7.7, "upper_mark_eV": -1.1}}, "states_at_the_fermi_level_per_eV_per_atom": 0.52, "mean_states_per_eV_per_atom_in_ranges_from_the_fermi_level": {"−1.5 to 0 eV": 1.82, "−0.3 to 0 eV": 0.55, "0 to 0.3 eV": 0.47, "0 to 1.5 eV": 0.35}, "shares_at_the_fermi_level_percent": {"Ni 3d": 68, "In 5p": 23, "In 5s": 4, "the rest": 5}, "states_at_the_fermi_level_per_eV_per_atom_of_its_element": {"Ni 3d": 0.6, "In 5s": 0.047, "In 5p": 0.29}}, "ground_state": {"method": "r²SCAN", "program": "our DFT code", "energy_above_hull_meV_per_atom": 56, "magnetic_order": "none"}, "notes_on_the_results": {"notes": ["Within 1.5 eV of the Fermi level the density of states, per eV and atom and averaged over about 0.1 eV, is highest (3.08) at −0.95 eV. It stays above half of that from −2.53 to −0.58 eV. Within 1.5 eV of the Fermi level it is lowest (0.23) at the upper end of that range."]}, "run_times": {"this_property": ["Our DFT code, r²SCAN single point with density of states (22 atoms, 6×6×6 k-mesh, 11×11×11 k-mesh for the density of states): 2.5 min on 16 vCPUs (AMD EPYC)."]}}